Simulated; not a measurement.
{"formula": "Y6MoO12", "space_group": "R-3", "property": "point defect", "of": {"defect": "C on O's site", "site": ["O", "18f", 0.032, 0.2235, 0.4003]}, "method": {"name": "r²SCAN supercell at one k-point, searched from several starting structures in PBEsol, corrected for its size, and set against HSE06's band edges, with the energies of the states that are stable or nearly so from a larger supercell of 152 atoms", "program": "VASP 6.6.1, with our DFT code for the band edges and the permittivity, and pydefect 0.10.1 for the correction", "known_error": "Twenty-four acceptors' levels were 0.26 eV from measured ones on average, and mostly too deep; formation energies were 0.5 eV off for Schottky and Frenkel pairs, nearly all in halides, and a like calculation of neutral oxygen vacancies was 0.8 eV off; those tests had no larger supercell, with which 21 acceptors' error fell from 0.22 to 0.16 eV."}, "notes": ["The remaining notes are on the crystal's structure and ground state.", "The gap in r²SCAN is typically 20 to 30% too narrow, by our tests."], "caution": "Some of these results are doubtful; see the notes after them.", "structure": {"cell": {"a": 9.75, "c": 9.326}, "sites": [["Y", "18f", 0.0424, 0.2551, 0.6439], ["Mo", "3a", 0, 0, 0], ["O", "18f", 0.032, 0.2235, 0.4003], ["O", "18f", 0.038, 0.1828, 0.8879]], "relaxed_in": "r²SCAN", "starting_structure": "a calculated one from the Materials Cloud three-dimensional crystals database, as copied in the data set Massive Atomic Diversity"}, "values": {"host_band_gap_eV": 3.64, "stable_charges": [4, 3, 2], "further_charges_may_be_stable": true, "transition_levels": [{"charges": "+4/+3", "above_valence_band_eV": 2.38, "below_conduction_band_eV": 1.27, "kind": "electron localised at the defect"}, {"charges": "+3/+2", "above_valence_band_eV": null, "below_conduction_band_eV": null}], "formation_energy_with_fermi_level_at_valence_band_top_eV": {"+4": -5.85, "+3": -3.47, "+2": null}, "formation_energy_with_fermi_level_in_mid_gap_eV": null, "growth_for_these_energies": {"favours_the_defect": "most", "chemical_potentials_from_elements_at_0_K_eV": {"C": -0.27, "O": -2.55}, "in_equilibrium_with": ["solid Y₂O₃ from the Materials Project", "solid Y₂O₂(CO₃) (structure by analogy)", "solid Y₅Mo₂O₁₂ from the Materials Project"]}, "unpaired_electrons": {"+4": 0, "+3": 1}, "capture_of_a_carrier": {"charge_before": 3, "captures": "hole", "zero_phonon_line_eV": 2.38, "relaxation_energy_eV": 0.77, "mean_phonon_energy_meV": 72, "huang_rhys_factor": 10.7, "classical_barrier_to_nonradiative_capture_eV": 0.83, "emission_peak_if_radiative_eV": 1.6, "emission_width_at_300_K_eV": 0.59}}, "ground_state": {"method": "r²SCAN", "program": "our DFT code", "energy_above_hull_meV_per_atom": 0, "magnetic_order": "none"}, "notes_on_the_results": {"notes": ["Charges from +4 to −2 were calculated, in a supercell of 76 atoms whose images lie 9.8 Å apart. There, at one mean-value k-point, away from Γ, VASP relaxed 116 defect structures with PBEsol, and then, with r²SCAN, the best at each charge that the defect held. A relaxation stops, often at its first step in the second functional, once it is predicted to gain under 4 meV more in the first or 8 meV in the second, and that gain is counted. One that runs out of steps may have up to 50 meV left. The size correction (after Kumagai and Oba) uses a static permittivity of 18 to 32 by axis. Each of two sites of O had its own search through the charges. The numbers here are for the site O1, on which the defect costs least in r²SCAN, to within 0.05 eV, at a charge of +3.", "Aligned by the mean electrostatic potential, HSE06's valence-band top lies 0.75 eV below r²SCAN's, and its conduction-band bottom 0.26 eV above r²SCAN's, whose gap is 2.64 eV with the supercell's settings. Unless it is said below, a deep level stays put while those edges move, so its depth changes by that edge's shift.", "With r²SCAN, VASP also relaxed the states that are stable or nearly so in a larger supercell, of 152 atoms whose images lie 12.9 Å apart, and corrected them likewise. That changed their energies by +0.52 eV at +4, +0.48 eV at +3 with the electron trapped, −0.03 eV at 0, +0.03 eV at −1 and +0.04 eV at −2. The results include those changes, while the structures, the relaxation that follows a capture and any other state's energy are the first cell's. Counting from the valence-band top, the first cell alone gave (+4/+3) at 2.42 eV; (+3/+2) not settled; (+2/+1) not settled; (+1/0) not settled. A still larger cell might move the formation energy by up to as much again, either way.", "At the level (+4/+3) the electron is localised on a single Mo (one with 6 O neighbours). Its energy is taken from the orbital that it fills, in the distorted cell with that orbital empty, since r²SCAN would spread it out, and moves with the conduction-band bottom from r²SCAN to HSE06. The level (+3/+2) isn't given: a further electron may well be held like the one before it, but this method can't show how deeply.", "At a charge of −1, with one unpaired electron and 45% of the atoms' spin on one C, it has 4 Y at 2.22 to 2.35 Å and 1 O at 2.70 Å, where O had 4 Y at 2.18 to 2.29 Å and 1 O at 2.72 Å. At a charge of +4, it has 2 O at 1.29 to 1.33 Å, where O had 4 Y at 2.18 to 2.29 Å (of which 4 Y are now 2.56 to 4.47 Å away), and lies 2.0 Å off the site. At a charge of +3 the defect has the localised electron. 70% of its orbital is on one Mo. The Mo's 6 bonds to O, of 1.87 to 2.04 Å, lengthen by between 0.00 and 0.08 Å.", "At a charge of 0 it or the atoms near it can rearrange, but the best such structure that was found misses being stable by 0.29 eV where it comes nearest: it has 1 O at 1.31 Å and 1 Y at 2.33 Å, where O had 4 Y at 2.18 to 2.29 Å (of which 3 Y are now 2.44 to 3.90 Å away), and lies 1.4 Å off the site, and one O atom has moved 0.8 Å towards the defect's site.", "At a charge of +3 the defect can capture a hole from the valence-band top, which frees 2.38 eV. The atoms then move, by 1.5 amu^½ Å in mass-weighted distance, and give 0.77 eV to phonons, so the emission peaks at 1.60 eV. Of that relaxation, 0.27 eV is the correction for the cell's size, mostly for the ions' polarisation beyond it. The motion and its forces are only those within the cell. By the forces that set off that motion, the phonons' mean energy is 72 meV, and so the Huang–Rhys factor is 11. That makes the band 0.56 eV wide at half its height in the cold, and 0.59 eV at 300 K. The two states' parabolas cross 0.83 eV up, which is the classical barrier to capture without light. Any error in HSE06's gap passes into these energies. Stiff modes rule the phonons' mean energy, so the Huang–Rhys factor is a lower bound. The hole is taken from its band's edge, though by this method it first traps itself in this crystal, by 0.74 eV, which would lower the zero-phonon line by as much. In our tests in GaN, this method's emission peaks were 0.15 to 0.9 eV too low.", "At a charge of 0 at least one starting structure didn't settle, or rearranged the whole cell, and is left out.", "The levels on the other site are only for information, and are from r²SCAN's energies in the first supercell, counted from HSE06's valence-band top. On O2 it costs 0.09 eV more in mid-gap, and has (+4/+3) at 2.53 eV; (+3/0) at 2.76 eV; (0/−2) at 2.79 eV.", "These further numbers aren't settled. By r²SCAN's own states, at +4, +3, +2, +1, 0, −1 and −2, without the trapped one, the metastable (+2/+1) lies 0.72 eV below the conduction-band bottom, (+4/+1) lies 0.45 eV below the conduction-band bottom, the metastable (+3/+2) lies 0.36 eV below the conduction-band bottom, (+1/−1) lies 0.30 eV below the conduction-band bottom and the metastable (+1/0) lies 0.19 eV below the conduction-band bottom.", "At a charge of −1, but for the move of the conduction-band bottom to HSE06's, electrons are bound hardly more deeply than in the perfect crystal, if at all, and may lie on the host. So that charge isn't counted. By this method an electron also traps itself in the perfect crystal, by 0.79 eV, so no more than the rest of its depth binds it to the defect. Whether a charge more negative than +2 is stable isn't known, since that turns on an energy that this method can't give.", "These numbers aren't settled, and are only for information. With the Fermi level at the valence-band top, the formation energy came out at −0.08 eV or less at a charge of +2, 3.38 eV or less at +1, 10.43 eV at −1 and 14.27 eV at −2. A bound isn't a run's energy, but that of the next charge with a weakly bound carrier added. In mid-gap the formation energy came out at 1.44 eV.", "O₂ is taken as no richer than at 1000 K and 1 bar, and all else is at 0 K. With the Fermi level less than 1.46 eV above the valence-band top its energy is below zero, so it would form until it had pushed the Fermi level back.", "No charge more positive than +4 was calculated, though it may reach one, so a level may be missing, and the formation energy too high. At a charge of +4 it has moved so far that it is really an interstitial beside a vacancy. Only the nearest neighbours are listed, so longer bonds may be left out. An element's sites are numbered in the order in which the structure lists them. In such a compound of Mo, HSE06's gap may be too wide as well as too narrow, and the levels' depths err with it. The edges' error also passes into the formation energies of charged states, and of those with a shallow or localised carrier."]}, "run_times": {"this_property": ["Our DFT code, r²SCAN single point (19 atoms, 54 k-points): 7 s on 4 vCPUs (Intel Xeon 6975P-C).", "Our DFT code, HSE06 single point with band energies (19 atoms, 54 k-points, bands at 5 k-points): 1.8 min on 16 vCPUs (AMD EPYC).", "Our DFT code, r²SCAN single point with band energies (19 atoms, 100 k-points, bands at 4 k-points): 10 s on 4 vCPUs (Intel Xeon Platinum 8488C).", "Our DFT code, r²SCAN DFPT Γ-point phonons, permittivity and Born charges with their ground state (19 atoms, 81 k-points, further k-points of its own for the field's response): 40 s on 16 vCPUs (AMD EPYC).", "pydefect, finite-size charge corrections, 113 runs: 2 to 4 s each on 4 vCPUs, summing to 5.0 min.", "Its runs, timed or not, include those on the perfect crystal, and any on an element, but not those behind its hull of competing phases."]}}